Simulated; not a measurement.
{"material": "β-Al₁.₅Ga₀.₅O₃/β-Al₀.₅Ga₁.₅O₃ on β-Al₁.₅Ga₀.₅O₃(010)", "family": "junctions of β-Ga₂O₃'s alloys", "design": {"substrate": "beta-Al1.5Ga0.5O3", "face": "010", "first": "beta-Al1.5Ga0.5O3", "second": "beta-Al0.5Ga1.5O3"}, "junction": "β-Al₁.₅Ga₀.₅O₃/β-Al₀.₅Ga₁.₅O₃ on β-Al₁.₅Ga₀.₅O₃(010)", "structure": "β-gallia", "substrate": "β-Al₁.₅Ga₀.₅O₃", "face": "(010)", "method": {"program": "dft", "version": "0.2.0 for most permittivities and relaxations of superlattices", "settings": "PAW at 520 eV. Each layer is relaxed in r²SCAN as a strained bulk crystal. Its band edges are those of a dielectric-dependent hybrid, which is PBE0 with its share of exact exchange set once to the inverse of the layer's electronic permittivity in r²SCAN. r²SCAN adds the shifts from a finer k-mesh and from spin–orbit coupling. The potentials at the atoms of an r²SCAN superlattice line up the two layers, whose middles are held while the interfaces relax, and the barriers are the mean of its two interfaces'."}, "check_against_measurements": {"summary": "The barrier for electrons was compared with 10 measured junctions of β-(Al,Ga)₂O₃ on β-Ga₂O₃ (Bhuiyan et al., 2020, 2021 and 2023; Wakabayashi et al., 2018), each a valence offset from photoemission plus measured gaps, with up to 52% Al, which was rounded to eighths. Its mean error was 0.07 eV in a value and 0.12 eV in a change between two junctions, but nine of the ten come from one laboratory and are uncertain by 0.15 to 0.2 eV, and four are on (100), which isn't offered here since its calculated value depends by up to 0.2 eV on where the alloy's cell is cut. The barrier for holes, on which the type of alignment rests, failed its check, and the face's effect, alloys with In or more Al, other substrates and the gaps are unchecked.", "properties": {"barrier for electrons": {"bar": "met", "least_change_taken_as_resolved": "0.2 eV"}}, "failed": {"barrier for holes": "an error in a change of 0.133 eV, against a bar of 0.06 and 0.125 for predicting no change"}}, "warnings": "An alloy is one small ordered cell, the interfaces are undoped, and the atoms don't vibrate. Whether a layer could be grown, or would relax its strain, separate or take another structure, is untested.", "definitions": "The barrier for electrons is the second layer's conduction edge less the first's, and that for holes is the first's valence edge less the second's. Of the four methods, the last is the result, and the only one that the check against measurements speaks of. The substrate only sets the lattice in the plane. Strain is positive under tension, against a lattice that in an alloy is interpolated linearly between calculated ones.", "barriers_from_the_first_layer_into_the_second_eV": {"r²SCAN": {"electrons": -0.996, "holes": 0.056}, "HSE06": {"electrons": -0.949, "holes": 0.011}, "dielectric-dependent hybrid": {"electrons": -1.085, "holes": -0.24}, "that hybrid with spin–orbit coupling": {"electrons": -1.085, "holes": -0.24}}, "calculated_alignment": "straddling (type I)", "layers": [{"material": "β-Al₁.₅Ga₀.₅O₃", "is_an_ordered_model_of_an_alloy": true, "strains_along_the_cell_vectors_in_the_plane_percent": [0.0, 0.0], "principal_strains_in_the_plane_percent": [0.0, 0.0], "strain_along_the_growth_percent": -0.4, "mean_bonds_A": {"Al–O": 1.926, "Al–O in tetrahedra": 1.77, "Ga–O in tetrahedra": 1.836}, "electronic_permittivity_r2scan": 3.15, "share_of_exact_exchange": 0.317, "orbitals_of_the_edges_r2scan": {"valence": {"O 2p": 0.98, "Al 3p": 0.01}, "conduction": {"O 2s": 0.3, "O 2p": 0.087, "Al 3s": 0.254, "Al 3p": 0.016, "Ga 4s": 0.34}}, "gap_eV": {"r²SCAN": 4.471, "HSE06": 5.606, "dielectric-dependent hybrid": 7.064, "that hybrid with spin–orbit coupling": 7.064}, "structure_before_relaxing_A": {"symbols": ["O", "O", "O", "O", "O", "O", "O", "O", "O", "O", "O", "O", "Al", "Al", "Al", "Al", "Al", "Al", "Ga", "Ga"], "cell": [[5.667, 0.0, 0.0], [-2.881247, 11.565508, 0.0], [0.0, 0.0, 2.942]], "positions": [[0.147964, 1.908309, 0.0], [2.692065, 2.000833, 0.0], [0.027321, 5.736492, 0.0], [2.758433, 5.829016, 0.0], [0.093688, 9.564675, 0.0], [2.637789, 9.657199, 0.0], [4.199056, 0.046262, 1.471], [1.534311, 3.781921, 1.471], [4.078412, 3.874445, 1.471], [-1.292659, 7.691063, 1.471], [1.251442, 7.783587, 1.471], [-1.413303, 11.519246, 1.471], [2.907938, 3.932273, 0.0], [-0.122185, 7.633235, 0.0], [1.318439, 1.850481, 1.471], [1.467315, 9.715027, 1.471], [4.245953, 1.040896, 0.0], [-1.4602, 10.524612, 0.0], [-0.019576, 4.741858, 1.471], [2.805329, 6.82365, 1.471]]}, "structure_after_relaxing_A": {"symbols": ["O", "O", "O", "O", "O", "O", "O", "O", "O", "O", "O", "O", "Al", "Al", "Al", "Al", "Al", "Al", "Ga", "Ga"], "cell": [[5.667, 0.0, 0.0], [-2.881247, 11.565508, 0.0], [0.0, 0.0, 2.930241]], "positions": [[0.162667, 1.8272, 0.0], [2.708492, 1.967221, 0.0], [0.027198, 5.819328, -0.0], [2.758555, 5.74618, 0.0], [0.077261, 9.598287, -0.0], [2.623086, 9.738308, -0.0], [4.198749, 0.071037, 1.465121], [1.543709, 3.716749, 1.465121], [4.049428, 3.843397, 1.465121], [-1.263675, 7.722111, 1.465121], [1.242045, 7.848759, 1.465121], [-1.412996, 11.494471, 1.465121], [2.879989, 3.889404, 0.0], [-0.094235, 7.676104, -0.0], [1.337631, 1.789571, 1.465121], [1.448122, 9.775937, 1.465121], [4.25369, 1.042102, -0.0], [-1.467937, 10.523406, 0.0], [-0.022983, 4.72872, 1.465121], [2.808737, 6.836788, 1.465121]]}}, {"material": "β-Al₀.₅Ga₁.₅O₃", "is_an_ordered_model_of_an_alloy": true, "strains_along_the_cell_vectors_in_the_plane_percent": [-1.63, -1.84], "principal_strains_in_the_plane_percent": [-1.91, -1.61], "strain_along_the_growth_percent": 0.7, "mean_bonds_A": {"Al–O": 1.927, "Ga–O": 1.974, "Ga–O in tetrahedra": 1.83}, "electronic_permittivity_r2scan": 3.53, "share_of_exact_exchange": 0.283, "orbitals_of_the_edges_r2scan": {"valence": {"O 2p": 0.984, "Ga 3d": 0.012}, "conduction": {"O 2s": 0.315, "O 2p": 0.047, "Al 3s": 0.073, "Ga 4s": 0.557, "Ga 4p": 0.006}}, "gap_eV": {"r²SCAN": 3.531, "HSE06": 4.668, "dielectric-dependent hybrid": 5.739, "that hybrid with spin–orbit coupling": 5.739}, "structure_before_relaxing_A": {"symbols": ["O", "O", "O", "O", "O", "O", "O", "O", "O", "O", "O", "O", "Al", "Al", "Ga", "Ga", "Ga", "Ga", "Ga", "Ga"], "cell": [[5.667, 0.0, 0.0], [-2.881247, 11.565508, 0.0], [0.0, 0.0, 3.039198]], "positions": [[0.147964, 1.908309, 0.0], [2.692065, 2.000833, 0.0], [0.027321, 5.736492, 0.0], [2.758433, 5.829016, 0.0], [0.093688, 9.564675, 0.0], [2.637789, 9.657199, 0.0], [4.199056, 0.046262, 1.519599], [1.534311, 3.781921, 1.519599], [4.078412, 3.874445, 1.519599], [-1.292659, 7.691063, 1.519599], [1.251442, 7.783587, 1.519599], [-1.413303, 11.519246, 1.519599], [2.907938, 3.932273, 0.0], [-0.122185, 7.633235, 0.0], [1.318439, 1.850481, 1.519599], [1.467315, 9.715027, 1.519599], [4.245953, 1.040896, 0.0], [-1.4602, 10.524612, 0.0], [-0.019576, 4.741858, 1.519599], [2.805329, 6.82365, 1.519599]]}, "structure_after_relaxing_A": {"symbols": ["O", "O", "O", "O", "O", "O", "O", "O", "O", "O", "O", "O", "Al", "Al", "Ga", "Ga", "Ga", "Ga", "Ga", "Ga"], "cell": [[5.667, 0.0, 0.0], [-2.881247, 11.565508, 0.0], [0.0, 0.0, 3.028068]], "positions": [[0.135063, 1.968952, 0.0], [2.699301, 2.062045, 0.0], [0.005188, 5.785217, 0.0], [2.780565, 5.780291, 0.0], [0.086452, 9.503463, 0.0], [2.65069, 9.596556, 0.0], [4.206557, 0.029079, 1.514034], [1.575718, 3.833776, 1.514034], [4.041783, 3.888498, 1.514034], [-1.25603, 7.677011, 1.514034], [1.210035, 7.731732, 1.514034], [-1.420804, 11.536429, 1.514034], [2.909142, 3.955986, 0.0], [-0.123388, 7.609522, 0.0], [1.324371, 1.88142, 1.514034], [1.461383, 9.684089, 1.514034], [4.238491, 1.055615, 0.0], [-1.452738, 10.509893, 0.0], [-0.028869, 4.75777, 1.514034], [2.814623, 6.807738, 1.514034]]}}], "superlattice": {"thicknesses_A": {"β-Al₀.₅Ga₁.₅O₃": 10.6, "β-Al₁.₅Ga₀.₅O₃": 10.3}, "atoms_held": [2, 5, 9, 12, 16, 19, 22, 25, 29, 32, 36, 39, 44, 47, 50, 53, 58, 61, 64, 67, 71, 74, 78, 81, 85, 88, 93, 96, 100, 103, 107, 110, 113, 116, 121, 124, 127, 130, 135, 138], "structure_before_relaxing_A": {"symbols": ["O", "O", "O", "O", "O", "O", "O", "O", "O", "O", "O", "O", "O", "O", "O", "O", "O", "O", "O", "O", "O", "O", "O", "O", "O", "O", "O", "O", "O", "O", "O", "O", "O", "O", "O", "O", "O", "O", "O", "O", "O", "O", "Al", "Al", "Al", "Al", "Al", "Al", "Al", "Ga", "Ga", "Ga", "Ga", "Ga", "Ga", "Ga", "Ga", "Ga", "Ga", "Ga", "Ga", "Ga", "Ga", "Ga", "Ga", "Ga", "Ga", "Ga", "Ga", "Ga", "O", "O", "O", "O", "O", "O", "O", "O", "O", "O", "O", "O", "O", "O", "O", "O", "O", "O", "O", "O", "O", "O", "O", "O", "O", "O", "O", "O", "O", "O", "O", "O", "O", "O", "O", "O", "O", "O", "O", "O", "O", "O", "Al", "Al", "Al", "Al", "Al", "Al", "Al", "Al", "Al", "Al", "Al", "Al", "Al", "Al", "Al", "Al", "Al", "Al", "Al", "Al", "Al", "Ga", "Ga", "Ga", "Ga", "Ga", "Ga", "Ga"], "cell": [[5.667, 0.0, 0.0], [-2.881247, 11.565508, 0.0], [0.0, 0.0, 20.854082]], "positions": [[0.135063, 1.968952, 0.0], [0.135063, 1.968952, 3.028068], [0.135063, 1.968952, 6.056136], [0.135063, 1.968952, 9.084204], [2.699301, 2.062045, 3.028068], [2.699301, 2.062045, 6.056136], [2.699301, 2.062045, 9.084204], [0.005188, 5.785217, 0.0], [0.005188, 5.785217, 3.028068], [0.005188, 5.785217, 6.056136], [0.005188, 5.785217, 9.084204], [2.780565, 5.780291, 3.028068], [2.780565, 5.780291, 6.056136], [2.780565, 5.780291, 9.084204], [0.086452, 9.503463, 0.0], [0.086452, 9.503463, 3.028068], [0.086452, 9.503463, 6.056136], [0.086452, 9.503463, 9.084204], [2.65069, 9.596556, 3.028068], [2.65069, 9.596556, 6.056136], [2.65069, 9.596556, 9.084204], [4.206557, 0.029079, 1.514034], [4.206557, 0.029079, 4.542102], [4.206557, 0.029079, 7.57017], [1.575718, 3.833776, 1.514034], [1.575718, 3.833776, 4.542102], [1.575718, 3.833776, 7.57017], [1.575718, 3.833776, 10.598238], [4.041783, 3.888498, 1.514034], [4.041783, 3.888498, 4.542102], [4.041783, 3.888498, 7.57017], [-1.25603, 7.677011, 1.514034], [-1.25603, 7.677011, 4.542102], [-1.25603, 7.677011, 7.57017], [-1.25603, 7.677011, 10.598238], [1.210035, 7.731732, 1.514034], [1.210035, 7.731732, 4.542102], [1.210035, 7.731732, 7.57017], [-1.420804, 11.536429, 1.514034], [-1.420804, 11.536429, 4.542102], [-1.420804, 11.536429, 7.57017], [-1.420804, 11.536429, 10.598238], [2.909142, 3.955986, 0.0], [2.909142, 3.955986, 3.028068], [2.909142, 3.955986, 6.056136], [2.909142, 3.955986, 9.084204], [-0.123388, 7.609522, 3.028068], [-0.123388, 7.609522, 6.056136], [-0.123388, 7.609522, 9.084204], [1.324371, 1.88142, 1.514034], [1.324371, 1.88142, 4.542102], [1.324371, 1.88142, 7.57017], [1.461383, 9.684089, 1.514034], [1.461383, 9.684089, 4.542102], [1.461383, 9.684089, 7.57017], [1.461383, 9.684089, 10.598238], [4.238491, 1.055615, 0.0], [4.238491, 1.055615, 3.028068], [4.238491, 1.055615, 6.056136], [4.238491, 1.055615, 9.084204], [-1.452738, 10.509893, 3.028068], [-1.452738, 10.509893, 6.056136], [-1.452738, 10.509893, 9.084204], [-0.028869, 4.75777, 1.514034], [-0.028869, 4.75777, 4.542102], [-0.028869, 4.75777, 7.57017], [2.814623, 6.807738, 1.514034], [2.814623, 6.807738, 4.542102], [2.814623, 6.807738, 7.57017], [2.814623, 6.807738, 10.598238], [0.162667, 1.8272, 12.063358], [0.162667, 1.8272, 14.993599], [0.162667, 1.8272, 17.92384], [2.708492, 1.967221, 12.063358], [2.708492, 1.967221, 14.993599], [2.708492, 1.967221, 17.92384], [2.708492, 1.967221, -0.0], [0.027198, 5.819328, 12.063358], [0.027198, 5.819328, 14.993599], [0.027198, 5.819328, 17.92384], [2.758555, 5.74618, 12.063358], [2.758555, 5.74618, 14.993599], [2.758555, 5.74618, 17.92384], [2.758555, 5.74618, -0.0], [0.077261, 9.598287, 12.063358], [0.077261, 9.598287, 14.993599], [0.077261, 9.598287, 17.92384], [2.623086, 9.738308, 12.063358], [2.623086, 9.738308, 14.993599], [2.623086, 9.738308, 17.92384], [2.623086, 9.738308, -0.0], [4.198749, 0.071037, 10.598238], [4.198749, 0.071037, 13.528479], [4.198749, 0.071037, 16.45872], [4.198749, 0.071037, 19.388961], [1.543709, 3.716749, 13.528479], [1.543709, 3.716749, 16.45872], [1.543709, 3.716749, 19.388961], [4.049428, 3.843397, 10.598238], [4.049428, 3.843397, 13.528479], [4.049428, 3.843397, 16.45872], [4.049428, 3.843397, 19.388961], [-1.263675, 7.722111, 13.528479], [-1.263675, 7.722111, 16.45872], [-1.263675, 7.722111, 19.388961], [1.242045, 7.848759, 10.598238], [1.242045, 7.848759, 13.528479], [1.242045, 7.848759, 16.45872], [1.242045, 7.848759, 19.388961], [-1.412996, 11.494471, 13.528479], [-1.412996, 11.494471, 16.45872], [-1.412996, 11.494471, 19.388961], [2.879989, 3.889404, 12.063358], [2.879989, 3.889404, 14.993599], [2.879989, 3.889404, 17.92384], [-0.094235, 7.676104, 12.063358], [-0.094235, 7.676104, 14.993599], [-0.094235, 7.676104, 17.92384], [-0.094235, 7.676104, -0.0], [1.337631, 1.789571, 10.598238], [1.337631, 1.789571, 13.528479], [1.337631, 1.789571, 16.45872], [1.337631, 1.789571, 19.388961], [1.448122, 9.775937, 13.528479], [1.448122, 9.775937, 16.45872], [1.448122, 9.775937, 19.388961], [4.25369, 1.042102, 12.063358], [4.25369, 1.042102, 14.993599], [4.25369, 1.042102, 17.92384], [-1.467937, 10.523406, 12.063358], [-1.467937, 10.523406, 14.993599], [-1.467937, 10.523406, 17.92384], [-1.467937, 10.523406, -0.0], [-0.022983, 4.72872, 10.598238], [-0.022983, 4.72872, 13.528479], [-0.022983, 4.72872, 16.45872], [-0.022983, 4.72872, 19.388961], [2.808737, 6.836788, 13.528479], [2.808737, 6.836788, 16.45872], [2.808737, 6.836788, 19.388961]]}, "structure_after_relaxing_A": {"symbols": ["O", "O", "O", "O", "O", "O", "O", "O", "O", "O", "O", "O", "O", "O", "O", "O", "O", "O", "O", "O", "O", "O", "O", "O", "O", "O", "O", "O", "O", "O", "O", "O", "O", "O", "O", "O", "O", "O", "O", "O", "O", "O", "Al", "Al", "Al", "Al", "Al", "Al", "Al", "Ga", "Ga", "Ga", "Ga", "Ga", "Ga", "Ga", "Ga", "Ga", "Ga", "Ga", "Ga", "Ga", "Ga", "Ga", "Ga", "Ga", "Ga", "Ga", "Ga", "Ga", "O", "O", "O", "O", "O", "O", "O", "O", "O", "O", "O", "O", "O", "O", "O", "O", "O", "O", "O", "O", "O", "O", "O", "O", "O", "O", "O", "O", "O", "O", "O", "O", "O", "O", "O", "O", "O", "O", "O", "O", "O", "O", "Al", "Al", "Al", "Al", "Al", "Al", "Al", "Al", "Al", "Al", "Al", "Al", "Al", "Al", "Al", "Al", "Al", "Al", "Al", "Al", "Al", "Ga", "Ga", "Ga", "Ga", "Ga", "Ga", "Ga"], "cell": [[5.667, 0.0, 0.0], [-2.881247, 11.565508, 0.0], [0.0, 0.0, 20.854082]], "positions": [[0.167475, 1.922208, -0.042742], [0.142976, 1.956405, 3.020129], [0.135063, 1.968952, 6.056136], [0.181044, 1.926184, 9.143937], [2.692302, 2.053145, 3.027414], [2.699301, 2.062045, 6.056136], [2.681259, 2.036637, 9.12085], [0.014956, 5.807468, 0.033703], [0.007715, 5.794994, 3.032022], [0.005188, 5.785217, 6.056136], [0.010782, 5.792289, 9.071527], [2.777297, 5.774908, 3.031748], [2.780565, 5.780291, 6.056136], [2.769439, 5.763085, 9.068416], [0.05878, 9.568178, -0.018365], [0.091304, 9.511883, 3.032598], [0.086452, 9.503463, 6.056136], [0.0926, 9.525668, 9.073617], [2.65065, 9.605049, 3.023747], [2.65069, 9.596556, 6.056136], [2.655718, 9.629213, 9.084601], [4.199988, 0.047722, 1.523429], [4.206557, 0.029079, 4.542102], [4.2154, 0.047275, 7.578712], [1.568993, 3.812853, 1.519233], [1.575718, 3.833776, 4.542102], [1.570824, 3.822633, 7.574255], [1.552366, 3.751226, 10.588116], [4.044892, 3.868916, 1.527986], [4.041783, 3.888498, 4.542102], [4.043809, 3.869826, 7.56967], [-1.260725, 7.69962, 1.52934], [-1.25603, 7.677011, 4.542102], [-1.257449, 7.677751, 7.563584], [-1.261679, 7.700956, 10.560524], [1.218612, 7.764123, 1.505837], [1.210035, 7.731732, 4.542102], [1.212499, 7.739357, 7.570748], [-1.427557, 11.487418, 1.462831], [-1.420804, 11.536429, 4.542102], [-1.413934, 11.538516, 7.565375], [-1.413733, 11.54253, 10.628553], [2.890678, 3.928756, 0.03247], [2.902309, 3.945485, 3.031732], [2.909142, 3.955986, 6.056136], [2.895179, 3.930546, 9.071963], [-0.122236, 7.625768, 3.035984], [-0.123388, 7.609522, 6.056136], [-0.116146, 7.628603, 9.065786], [1.319898, 1.842977, 1.498763], [1.324371, 1.88142, 4.542102], [1.316995, 1.871918, 7.583346], [1.477016, 9.714586, 1.49346], [1.461383, 9.684089, 4.542102], [1.464036, 9.700979, 7.573054], [1.474801, 9.735679, 10.601955], [4.247135, 1.049084, -0.005162], [4.237769, 1.061612, 3.036235], [4.238491, 1.055615, 6.056136], [4.251388, 1.072399, 9.097696], [-1.44931, 10.516552, 3.017135], [-1.452738, 10.509893, 6.056136], [-1.443423, 10.539398, 9.097833], [-0.030082, 4.753868, 1.529619], [-0.028869, 4.75777, 4.542102], [-0.032818, 4.755363, 7.565428], [2.815257, 6.8151, 1.531134], [2.814623, 6.807738, 4.542102], [2.812997, 6.810188, 7.566015], [2.8152, 6.814805, 10.561419], [0.165779, 1.857935, 12.066686], [0.162667, 1.8272, 14.993599], [0.162467, 1.833901, 17.919642], [2.714675, 1.989869, 12.053452], [2.708492, 1.967221, 14.993599], [2.711805, 1.974542, 17.929352], [2.682182, 2.029119, -0.0184], [0.017623, 5.80417, 12.046927], [0.027198, 5.819328, 14.993599], [0.024338, 5.814448, 17.928426], [2.762865, 5.752627, 12.049581], [2.758555, 5.74618, 14.993599], [2.760452, 5.755557, 17.928917], [2.767055, 5.766433, 0.033393], [0.058116, 9.575275, 12.096291], [0.077261, 9.598287, 14.993599], [0.071963, 9.58897, 17.924316], [2.664273, 9.70993, 12.120128], [2.623086, 9.738308, 14.993599], [2.629764, 9.724556, 17.915766], [2.651031, 9.704798, -0.04403], [4.204064, 0.076218, 10.626873], [4.202087, 0.073877, 13.524195], [4.198749, 0.071037, 16.45872], [4.193011, 0.024397, 19.338096], [1.546693, 3.723466, 13.529982], [1.543709, 3.716749, 16.45872], [1.55001, 3.746231, 19.380214], [4.042573, 3.868656, 10.560586], [4.048667, 3.845178, 13.521627], [4.049428, 3.843397, 16.45872], [4.044077, 3.866172, 19.405296], [-1.261526, 7.703361, 13.526427], [-1.263675, 7.722111, 16.45872], [-1.260594, 7.702283, 19.403688], [1.221534, 7.770348, 10.582561], [1.238705, 7.840074, 13.529869], [1.242045, 7.848759, 16.45872], [1.236671, 7.831934, 19.394518], [-1.405709, 11.511756, 13.536459], [-1.412996, 11.494471, 16.45872], [-1.415186, 11.512073, 19.396107], [2.886962, 3.90897, 12.04649], [2.879989, 3.889404, 14.993599], [2.88166, 3.906313, 17.931638], [-0.107708, 7.652616, 12.050374], [-0.094235, 7.676104, 14.993599], [-0.100226, 7.665302, 17.928471], [-0.111614, 7.651301, 0.031878], [1.350075, 1.841526, 10.607905], [1.339505, 1.805354, 13.533656], [1.337631, 1.789571, 16.45872], [1.350396, 1.819535, 19.36817], [1.44395, 9.766638, 13.542018], [1.448122, 9.775937, 16.45872], [1.443614, 9.741196, 19.371522], [4.260512, 1.068757, 12.074847], [4.25369, 1.042102, 14.993599], [4.255292, 1.048251, 17.914207], [-1.453699, 10.53791, 12.077066], [-1.467937, 10.523406, 14.993599], [-1.468387, 10.526647, 17.929], [-1.458683, 10.516886, -0.007113], [-0.02284, 4.734831, 10.562231], [-0.023332, 4.731249, 13.523409], [-0.022983, 4.72872, 16.45872], [-0.022922, 4.736023, 19.406994], [2.805125, 6.833737, 13.523003], [2.808737, 6.836788, 16.45872], [2.80704, 6.83392, 19.40521]]}}, "run_times": ["r²SCAN relaxation of a strained layer in the DFT code, 2 runs (20 atoms): 22 to 43 s each on 16 vCPUs (AMD EPYC, Intel Xeon).", "r²SCAN bands and permittivity of a strained layer in the DFT code, 2 runs (20 atoms): 67 to 74 s each on 16 vCPUs (AMD EPYC).", "r²SCAN, HSE06, dielectric-dependent hybrid and spin–orbit levels of a strained layer in the DFT code, 2 runs (20 atoms): 55 to 122 s each on 16 vCPUs (AMD EPYC).", "r²SCAN relaxation of the superlattice (140 atoms): 78 s on 16 vCPUs (AMD EPYC)."]}